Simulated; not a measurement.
{"formula": "WNi4Rh", "space_group": "C2/m", "property": "magnetic ground state among collinear orders", "method": {"name": "r²SCAN", "program": "dft", "known_error": "On metals of V to Ni other than oxides and halides in our tests, it told rightly whether a magnet has a net moment or is an antiferromagnet in 82 of 96, made strong magnets' net moments 14% too large on average, and gave moments to 13 of 22 that have no magnetic order. Its competing phases and elements may have used any of our builds. Put on one zero, their energies agreed within 0.13 meV per atom in nine of ten, but about one magnetic run in fifty ended in another state."}, "notes": ["The moments are spins alone, and a site's is that within a sphere whose radius is about 0.4 of its atom's shortest bond.", "A label such as Ni1 counts that element's sites, in the structure's order.", "The values with spin–orbit coupling rest on a further run, with no atom moved and the spins started along c. All the others leave it out.", "Moments that are too large can reverse the polarisation's sign, as they do in iron.", "In our tests r²SCAN made most magnetic metals' net moments too large, a few by over half. A weak moment can be several times too large, and even a large one may not be real."], "caution": "Some of these results are doubtful; see the notes after them.", "values": {"magnetic_order": "ferromagnetic", "kind_of_order_is_decided_in_this_method": true, "net_moment_μB_per_formula_unit": 1.55, "magnetisation_T": 0.25, "site_moments_μB": {"Ni1": 0.15, "Ni2": 0.46, "Rh": 0.4}, "spin_polarisation_at_fermi_level_percent": -3, "with_spin_orbit": {"sizes_of_spin_moments_μB": {"Ni": {"from": 0.14, "to": 0.45}, "Rh": 0.38}, "net_spin_moment_μB_per_formula_unit": 1.5}, "without_it_on_the_same_k_points": {"sizes_of_spin_moments_μB": {"Ni": {"from": 0.15, "to": 0.46}, "Rh": 0.4}, "net_spin_moment_μB_per_formula_unit": 1.56}, "list_of_orders": [{"order": "parallel spins", "energy_meV_per_magnetic_atom": 0}, {"order": "spins opposed in none of the Rh–Rh pairs at 4.41 Å and 2/3 of the Ni2–Ni2 pairs at 4.45 Å (0.3 μB on Rh)", "energy_meV_per_magnetic_atom": 5.2}, {"order": "spins opposed in half of the Rh–Rh pairs at 4.41 Å and none of the Ni2–Ni2 pairs at 4.45 Å (0.4 μB on only half of the Ni and 0.3 μB on Rh)", "energy_meV_per_magnetic_atom": 7.9}]}, "structure": {"cell": {"a": 4.456, "b": 7.618, "c": 4.441, "beta": 109.35}, "sites": [["W", "2a", 0, 0, 0], ["Ni", "4g", 0, 0.3317, 0], ["Ni", "4h", 0, 0.1672, 0.5], ["Rh", "2d", 0, 0.5, 0.5]], "relaxed_in": "r²SCAN", "starting_structure": "a calculated one from the Alexandria database"}, "ground_state": {"method": "r²SCAN", "program": "dft", "energy_above_hull_meV_per_atom": 88}, "notes_on_the_results": {"notes": ["By their coarse meshes of k-points, the list's energies can be several meV off.", "The polarisation is averaged over about 0.1 eV, and is negative since it favours the minority spin.", "DFT often gives a metal weak moments that the real one lacks, so this one's may not be real.", "This is the lowest state found from 15 collinear starts. The list's distances and energies, per magnetic atom, are from rougher runs with fewer k-points, on the structure relaxed from parallel spins. With the two compared states relaxed and with the full k-points, the best other state lies 5.1 meV per magnetic atom higher. The list leaves out the state without moments, which lies at +10.4. The atoms that count as magnetic here are half of the Ni and all of the Rh."]}}